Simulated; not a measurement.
{"formula": "Pr2Te4O11", "space_group": "C2/c", "property": "an insulator's optical gap, which is its quasiparticle gap less the exciton's binding", "method": {"name": "G₀W₀ with the Bethe–Salpeter equation, starting from the crystal as relaxed in r²SCAN", "program": "dft", "as_run": ["Optical gap by G₀W₀ and the Bethe–Salpeter equation, in the DFT code, from r²SCAN's states on its structure from r²SCAN. Spin–orbit coupling, phonons and the ions' screening are left out."], "by_quantity": ["optical gap: G₀W₀ and the Bethe–Salpeter equation, for the lowest exciton, which may be dark or indirect; estimated for the indirect exciton, with the direct one at 4.88 eV"], "in_general": "The lowest singlet exciton's binding energy is taken off G₀W₀'s gap from r²SCAN, which copper can make 1 eV too low. Spin–orbit coupling, phonons and the ions' screening are left out. The result missed 45 measured optical gaps above 3 eV by 0.4 eV on average, against HSE06's 0.8. It was 0.3 eV too high in d⁰ and f⁰ oxides under 5 eV, probably partly because our basis is incomplete, and averaged 0.3 too low above 5 eV. The DFT code calculates the quasiparticle levels and solves the equation. Our own scripts extrapolate both in k-points and basis, subtract the binding from the gap, and use the Wannier–Mott formula for an exciton that is too wide.", "caveats": ["No parameter was fitted to measurement, but r²SCAN is G₀W₀'s usual start here because it came nearest to measured gaps in tests, which may have included this crystal.", "Our PAW files hold the 4f electrons of Pr in the core, as those of a trivalent ion, so its 4f moments and levels are left out unless a method treats that shell by name."]}, "notes": ["Optical gap by G₀W₀ and the Bethe–Salpeter equation, in the DFT code, from r²SCAN's states on its structure from r²SCAN. Spin–orbit coupling, phonons and the ions' screening are left out.", "The 4f electrons of Pr are held in the core, so this is the gap between the other bands, and any 4f level inside it is missed. There is no harder PAW file with that core, so every run has the usual one for Pr. Spin–orbit coupling on Te can narrow the gap by tenths of an eV or more where its p or d states form a band edge, above all a degenerate one, and any change that the coupling has been found to make in this crystal's gap by another method is a guide to how much."], "structure": {"cell": {"a": 12.756, "b": 5.283, "c": 16.475, "beta": 105.44}, "sites": [["Pr", "8f", 0.1178, 0.2449, 0.0375], ["Te", "8f", 0.1184, 0.2261, 0.7011], ["Te", "8f", 0.1319, 0.2205, 0.3727], ["O", "4e", 0, 0.6522, 0.25], ["O", "8f", 0.0255, 0.0953, 0.6008], ["O", "8f", 0.0734, 0.3765, 0.4531], ["O", "8f", 0.1456, 0.45, 0.1716], ["O", "8f", 0.2073, 0.0389, 0.9421], ["O", "8f", 0.2515, 0.4312, 0.3727]], "relaxed_in": "r²SCAN", "starting_structure": "a measured one from the Crystallography Open Database"}, "values": {"optical_gap_by_G₀W₀_and_the_Bethe–Salpeter_equation_in_eV": "4.7 (estimated for the indirect exciton, with the direct one at 4.88 eV)", "energy_of_the_lowest_direct_exciton_by_G₀W₀_and_the_Bethe–Salpeter_equation_in_eV": 4.88, "excess_of_the_least_direct_gap_over_the_band_gap_by_G₀W₀_before_the_exciton_in_eV": 0.18, "binding_energy_of_the_exciton_that_the_optical_gap_counts_in_eV": 0.67, "band_gap_by_G₀W₀_before_the_exciton_in_eV": 5.37, "is_found_to_have_a_dark_or_weak_lowest_exciton_with_no_bright_line_within_0.4_eV_(counted_as_no_if_its_brightness_isn't_calculated)": false}, "notes_on_the_results": {"notes": ["Band gap by G₀W₀: 5.37 eV, indirect, from Γ to a point near k = (0, 0.57, 0). The least direct gap is 5.55 eV, at a point near k = (1, 0.34, 0). Here k is in the reciprocal axes of the conventional cell.", "On r²SCAN's bands, all moved by one shift, the equation binds the lowest singlet exciton by 0.68 eV below the least direct gap, with an electronic permittivity of 3.91 in the random-phase approximation, after numerical corrections to the 0.65 and 0.63 eV that meshes of 12 and 25 k-points give. On G₀W₀'s own levels, by a run on a coarse mesh, that becomes 0.67 eV.", "The lowest singlet is dark, with an oscillator strength under 0.0001 per nm³. It sets the optical gap all the same, since it can still absorb a little, by itself or with a phonon. The first bright line lies about 1.4 meV above it.", "Optical gap: 4.70 eV, with a numerical error of about 0.08 eV. That is an estimate of the indirect exciton's energy. Only the direct exciton is calculated, which lies at 4.88 eV, and the indirect one is taken to be bound as strongly. A compact exciton gains less from an indirect gap, so the real edge may lie somewhat higher. Light makes an indirect exciton only with a phonon, so absorption begins weakly."], "on_the_method": {"caveats": ["Optical gap: 4.70 eV, with a numerical error of about 0.08 eV. That is an estimate of the indirect exciton's energy."], "uncertainty_of_the_calculation": {"optical gap": "0.08 eV"}}}, "run_times": {"this_calculation": ["G₀W₀@r²SCAN quasiparticle energies with their ground state, 2 runs (34 atoms): 22 s (5 k-points, 1,367 bands, 100 eV screening cutoff) and 44 s (3 k-points, 1,459 bands, 105 eV screening cutoff) on 16 vCPUs.", "G₀W₀@r²SCAN quasiparticle energies with their ground state, 3 runs (34 atoms): from 50 s (12 k-points, 1,367 bands, 100 eV screening cutoff) to 2.9 min (3 k-points, 5,245 bands, 260 eV screening cutoff) on 60 vCPUs, summing to 4.6 min.", "G₀W₀@r²SCAN quasiparticle energies with their ground state (34 atoms, 3 k-points, 1,367 bands, 100 eV screening cutoff): 37 s on 4 vCPUs (AMD EPYC).", "r²SCAN single point with band energies, 4 runs (34 atoms): from 5 s (25 k-points, bands at 3 k-points) to 60 s (98 k-points, bands at 12 k-points) on 16 vCPUs, summing to 99 s.", "r²SCAN DFPT permittivity and Born charges with their ground state (34 atoms, 30 k-points, 48-point k-mesh for the field's response in a reduced basis): 21 min on 16 vCPUs (Intel Xeon).", "BSE@r²SCAN singlet and triplet excitons with their ground state and RPA screening, 3 runs (34 atoms, 50 valence and 12 conduction bands, 430 empty bands in the screening, 50 eV screening cutoff): from 72 s (12 k-points) to 3.1 min (25 k-points) on 16 vCPUs (AMD EPYC), summing to 5.6 min.", "BSE@r²SCAN singlet and triplet excitons with their ground state and RPA screening (34 atoms, 12 k-points, 64 valence and 41 conduction bands, 1,402 empty bands in the screening, 110 eV screening cutoff): 9.0 min on 32 vCPUs (AMD EPYC).", "BSE@G₀W₀@r²SCAN singlet exciton with its quasiparticle energies and ground state (34 atoms, 12 k-points, 50 valence and 12 conduction bands, 1,215 empty bands in the screening, 100 eV screening cutoff): 19 min on 16 vCPUs (AMD EPYC).", "Together these used 22 vCPU-hours."]}}